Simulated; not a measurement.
{"property": "formation energy and charge levels of a defect in a 2D semiconductor or insulator", "host": "monolayer phosphorene (black phosphorus)", "formula": "P", "defect": "Se on a site of P beside a vacancy on a site of P in the same plane of atoms", "symbol": "Se_P–v_P", "series": ["Atoms on a site of P, beside a vacancy on a site of P in the same plane of atoms, in monolayer phosphorene, with what is put in changing", "Monolayers with Se on the site of an atom beside a vacancy on the site of an atom in the same plane of atoms, with the host changing"], "method": "Plane-wave PAW DFT in our DFT code, on a free-standing monolayer that repeats only in its plane, with no symmetry and no vibrations. r²SCAN+rVV10 made 78 rough relaxations in a cell of 48 sites at one k-point, from different sites, remade bonds, random moves and net spins, and from the lowest neutral shapes among 120 relaxations in a learned potential. The search had no starts from the learned potential PET-MAD. In 3,051 other cases its starts gave a neutral form over 0.1 eV (4% of a typical gap) below the other first starts' in 1.0%, and such a form of another defect in 2.4%. That test covered only neutral states. r²SCAN+rVV10 relaxed the lowest few at each charge in the main cell of 144 sites at Γ, and HSE06, which has no dispersion here, relaxed the lowest few of those, and each charge's shape at the next. r²SCAN+rVV10 also tried HSE06's lowest. rev-vdW-DF2 relaxed only r²SCAN+rVV10's lowest, or failing that HSE06's. Each of these three functionals has its own lattice, which is held. Forces were brought under 0.025 eV/Å. The charges from −2 to +2 were tried. The screened hybrid is a single point on HSE06's structure. It is r²SCAN with a share of exact exchange that follows the sheet's calculated screening, from 7% at short range to 100% at long range. Spin–orbit coupling is only in the values that name it, which are single points with any moment along the normal. Each listed charge's lowest state in the main cell was tested by our DFT code's search for lower electronic states. A charged cell is corrected to a lone defect by our own form of the dielectric-slab correction (after Komsa and others, Phys. Rev. X 4, 031044), with r²SCAN+rVV10's static polarisabilities and the far atoms' potentials.", "lab_check_and_known_error": "This kind missed its lab check for levels, sites and ionisation energies, and passed it for the type of doping. The levels were measured by tunnelling in Mo and W dichalcogenides on substrates, while these sheets are free, and are themselves uncertain by 0.1 to 0.35 eV. With spin–orbit shifts added, HSE06's one-electron levels missed 21 measured depths by 0.30 eV on average (14% of the gap, against a mark of 10%), mostly by being shallower, and ordered 87% of clearly different pairs rightly. Its charge transition levels missed 12 by 0.29 eV (15%), the screened hybrid's by 0.27 (14%), and both ordered only 55% rightly. HSE06 had the measured type of doping in 24 of 26 cases, and the site, shape or spin in 10 of 14, some of them measured on thicker crystals, and two hosts' ionisation energies missed by 3% on average. Before doubtful measurements were set aside those were 25 of 29, 10 of 15 and, for three hosts, 6%. No formation energy was checked against a measurement. In r²SCAN+rVV10, and mostly in Mo and W dichalcogenides, a cell about twice as large moved formation energies and levels by 0.02 eV on average (under 1% of the mean energy or gap), though a shallow carrier's can move by 0.2. In that functional VASP repeated 49 formation energies to 0.02 eV on average (0.7% of their mean size), and 99 levels to under 0.01 eV (0.3% of the gap). In 59 cases from across this kind, a search with three times the starts found an HSE06 state that was over 0.1 eV lower (4% of a typical gap) at 10 of 195 charges, by up to 0.85 eV, though at none in a Mo or W dichalcogenide.", "definitions": "A defect counts as named while its guests stay near their sites and no other atom leaves its own by most of a bond. Other defects of the same atoms, such as swaps, weren't searched in full. Charge transition levels are thermodynamic, between the lowest shapes and spins found at each charge, and include the weakly screened energy of charging a sheet in vacuum. Of the band gaps, only the screened hybrid's and G₀W₀'s have that energy too, so a level just beyond another method's edge (a negative depth) can be inside a free sheet's gap. The screened hybrid's depths can be a few tenths of an eV too large, as its gap is mostly wider than G₀W₀'s and lacks spin–orbit coupling. A substrate or a dielectric would narrow the gap, and make donors and acceptors shallower. A carrier spreads over the cell if its mean weight on the outer half of the atoms is over 60% of that on all. A charge that is only such a carrier isn't counted, and a method that doesn't hold a charge has no value for its levels. A defect that is positive at mid-gap acts as a donor, and one that is negative as an acceptor, while a neutral one may still be a deep trap. There two charges are given where a level lies within 0.1 eV, and a neutral defect's spread carrier counts as given up. The screening length is 2π times the in-plane polarisability. One-electron levels are Kohn–Sham eigenvalues above that method's valence band, aligned by the far atoms with no charge correction. They're among the ten bands on either side of the last filled one, less those that spread over the cell. Without spin or spin–orbit coupling each holds two electrons. HSE06's solid reservoirs have r²SCAN+rVV10's cells, which are scaled to its own minimum unless they hold layers, chains or molecules. In a limit that is rich in one of the host's elements, the monolayer sets the other's, and no further compound is considered. A method in which the monolayer is unstable against its elements has no such limits. Heights count from the bent sheet, and nearest atoms are in Å from the defect's middle, with z along the normal. Moments are Hirshfeld's. A small v is a vacancy.", "notes": ["At the charge +2, r²SCAN+rVV10 didn't hold a further hole at the defect.", "At the charge +1, r²SCAN+rVV10 didn't hold a further hole at the defect.", "In HSE06 the level to the charge -2 lies well inside the conduction band, and isn't listed.", "In the screened hybrid the charge -1 is stable over less than 0.15 eV, which is within the method's error."], "host_values": {"lattice_constants_Å": {"HSE06": [3.284, 4.583], "r²SCAN+rVV10": [3.288, 4.587], "rev-vdW-DF2": [3.309, 4.541]}, "bonds_in_HSE06_Å": {"P–P": [2.2, 2.23]}, "band_gap_eV": {"HSE06": 1.6, "screened hybrid": 2.15, "r²SCAN+rVV10": 1.03, "rev-vdW-DF2": 0.78, "r²SCAN+rVV10 with spin–orbit coupling": 1.03, "G₀W₀ from r²SCAN, on HSE06's structure": 2.18}, "valence_band_from_the_vacuum_eV": {"HSE06": -5.46, "screened hybrid": -5.76, "r²SCAN+rVV10": -5.2, "rev-vdW-DF2": -5.16, "r²SCAN+rVV10 with spin–orbit coupling": -5.2}, "static_screening_length_in_r²SCAN+rVV10_Å": 32.4}, "formation_energy_when_neutral_eV": {"from solid Se (P3_121) and black P": {"HSE06": 0.8, "r²SCAN+rVV10": 0.79, "rev-vdW-DF2": 0.71}, "with P from the monolayer itself": {"HSE06": 0.82, "r²SCAN+rVV10": 0.98, "rev-vdW-DF2": 0.91}}, "energy_to_part_it_into_its_two_neutral_defects_eV": {"HSE06": 2.07, "r²SCAN+rVV10": 1.9, "rev-vdW-DF2": 1.75}, "charge_with_the_Fermi_level_at_mid_gap": {"HSE06": "0", "screened hybrid": "0", "r²SCAN+rVV10": "0", "rev-vdW-DF2": "0"}, "charges_stable_within_the_gap": {"HSE06": [0], "screened hybrid": [0, -1]}, "charge_transition_levels": [{"transition": "(0/-1)", "caution": "Some of these results are doubtful; see the notes after them.", "from_the_vacuum_eV": {"HSE06": -3.5, "screened hybrid": -3.63, "r²SCAN+rVV10": -3.68, "r²SCAN+rVV10 with spin–orbit coupling": -3.68}, "above_the_valence_band_eV": {"HSE06": 1.96, "screened hybrid": 2.13, "r²SCAN+rVV10": 1.52, "r²SCAN+rVV10 with spin–orbit coupling": 1.52}, "below_the_conduction_band_eV": {"HSE06": -0.37, "screened hybrid": 0.02, "r²SCAN+rVV10": -0.49, "r²SCAN+rVV10 with spin–orbit coupling": -0.49}, "notes_on_the_results": {"caution": ["At the charge -1 the carrier is lower when spread over the cell in r²SCAN+rVV10, where a higher state that holds it is counted."]}}], "agreement_of_the_methods": "HSE06, r²SCAN+rVV10 and rev-vdW-DF2 agree on the sign of the formation energy from the elements, and span 0.09 eV, or 11% of the largest. HSE06, screened hybrid, r²SCAN+rVV10 and rev-vdW-DF2 agree on its charge at mid-gap. From the vacuum, the 3 functionals' (0/-1) levels span 0.18 eV, or 11% of HSE06's gap.", "states": [{"charge": 0, "method": "HSE06", "net_spin_μB": 0, "structure": "One P lies 0.44 Å inwards and 0.78 Å sideways from a site of P, with 3 P at 2.21, 2.27 and 2.34 Å. One Se lies 0.19 Å outwards and 0.14 Å sideways from a site of P, with 2 P at 2.26 and 2.31 Å. A site of P is empty. The sheet bends by 0.3 Å across the cell.", "Bader_charges_e": ["P +0.02", "Se -0.26"], "one_electron_levels_in_the_gap_eV": {"HSE06": [], "r²SCAN+rVV10 with spin–orbit coupling": []}, "nearest_atoms": ["P 1.44 0.02 0.44", "Se -1.57 -0.81 1.24", "P -1.63 -1.55 -0.94", "P 3.40 1.04 0.56", "P -3.27 0.67 1.22", "P 0.44 1.46 -1.11", "P 1.66 -1.44 -1.28", "P -1.32 2.79 -0.83", "P 4.93 -0.54 0.76", "P -3.06 1.43 -0.85", "P -4.93 -0.76 1.07", "P 0.09 -3.75 1.01", "P 3.54 1.85 -1.49", "P -1.39 3.83 1.14", "P 3.34 -3.70 0.99"]}, {"charge": -1, "method": "HSE06", "net_spin_μB": 1, "structure": "One Se lies 0.16 Å outwards and 0.07 Å sideways from a site of P, with 2 P at 2.25 and 2.30 Å. A site of P is empty, and around it P–P is 2.87 Å, against 3.50 Å in the perfect sheet. The two sites are 2.20 Å apart, in one plane of atoms. The sheet bends by 0.2 Å across the cell.", "largest_moments_μB": ["P 0.28", "P 0.25", "P 0.11"], "Bader_charges_e": ["Se -0.24"], "one_electron_levels_in_the_gap_eV": {"HSE06": ["1.02: up, filled, 99% on P", "0.07: down, filled, 100% on P", "0.13: down, filled, 97% on P"], "r²SCAN+rVV10 with spin–orbit coupling": ["0.90: filled"]}, "charge_correction_eV": 0.6, "nearest_atoms": ["Se -0.85 -0.75 1.21", "P 2.34 -0.38 0.79", "P 0.95 1.50 -0.87", "P -0.85 -1.54 -0.95", "P -2.55 0.73 1.13", "P 4.14 0.81 0.83", "P -4.17 -0.74 1.01", "P -0.71 2.95 -0.96", "P -2.39 1.53 -0.95"]}], "lowest_neutral_shapes_of_the_search": [{"method": "r²SCAN+rVV10, roughly, in the small cell", "above_the_lowest_eV": 0.0, "net_spin_μB": 0, "structure": "One P lies 0.47 Å inwards and 0.79 Å sideways from a site of P, with 3 P at 2.19, 2.28 and 2.35 Å. One Se lies 0.24 Å outwards and 0.22 Å sideways from a site of P, with 2 P at 2.26 and 2.33 Å. A site of P is empty. The sheet bends by 0.2 Å across the cell."}, {"method": "r²SCAN+rVV10, roughly, in the small cell", "above_the_lowest_eV": 0.77, "net_spin_μB": 0, "structure": "One P lies 0.27 Å outwards and 1.26 Å sideways from a site of P, with 3 P at 2.20, 2.30 and 2.37 Å. From it, that site's other neighbours are 1 P at 3.17 Å. One Se lies 0.09 Å outwards and 0.13 Å sideways from a site of P, with 2 P at 2.27 and 2.31 Å. A site of P is empty, and around it P–P is 3.20 Å, against 3.51 Å in the perfect sheet. Of the host's atoms, these have drawn together: P–P from 3.51 to 2.25 Å. The sheet bends by 0.2 Å across the cell."}, {"method": "r²SCAN+rVV10, roughly, in the small cell", "above_the_lowest_eV": 0.84, "net_spin_μB": 0, "structure": "One P lies 0.43 Å inwards and 0.85 Å sideways from a site of P, with 1 Se at 2.08 Å and 3 P at 2.25 (×2) and 2.47 Å. One Se lies 1.36 Å outwards and 1.16 Å sideways from a site of P, with 1 P at 2.08 Å. A site of P is empty, and around it P–P is 2.38 Å, against 3.51 Å in the perfect sheet. A site of P is empty. Of the host's atoms, these have drawn together: P–P from 3.51 to 2.38 Å. The sheet bends by 0.2 Å across the cell."}], "run_times": ["r²SCAN+rVV10 single point in our DFT code (48 atoms): 12 s on 4 vCPUs (AMD EPYC).", "r²SCAN+rVV10 rough relaxations of the search, up to eight in turn, in our DFT code, 18 runs (47 atoms): 36 to 1,061 s each on 4 vCPUs (AMD EPYC 9755).", "relaxations with a learned potential, and not DFT (47 atoms): 5 s on one shared H100.", "r²SCAN+rVV10 single point in our DFT code, 5 runs (143 to 144 atoms): 32 to 202 s each on 16 vCPUs (AMD EPYC, AMD EPYC 9755).", "r²SCAN+rVV10 relaxation in our DFT code, 13 runs (143 atoms): 159 to 652 s each on 16 vCPUs (AMD EPYC 9755).", "HSE06 single point in our DFT code (144 atoms): 13 s on one H200.", "HSE06 relaxation in our DFT code, 6 runs (143 atoms): 12 to 27 s each on one H100.", "HSE06 search for a lower electronic state in our DFT code, 3 runs (143 atoms): 27 to 36 s each on one H100.", "r²SCAN+rVV10 search for a lower electronic state in our DFT code, 3 runs (143 atoms): 234 to 517 s each on 16 vCPUs (AMD EPYC 9755).", "screened hybrid single point in our DFT code (144 atoms): 35 s on one H200.", "screened hybrid single point with a search for a lower electronic state in our DFT code, 3 runs (143 atoms): 37 to 94 s each on one H100.", "rev-vdW-DF2 single point in our DFT code (144 atoms): 20 s on 16 vCPUs (AMD EPYC).", "rev-vdW-DF2 relaxation with a search for a lower electronic state in our DFT code, 3 runs (143 atoms): 205 to 551 s each on 16 vCPUs (AMD EPYC 9755).", "r²SCAN+rVV10 spin–orbit single point in our DFT code (144 atoms): 10 s on one H100.", "r²SCAN+rVV10 spin–orbit single point with a search for a lower electronic state in our DFT code, 3 runs (143 atoms): 12 to 28 s each on one H100."]}